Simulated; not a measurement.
{"formula": "K2VF6", "space_group": "C2/m", "property": "magnetic ordering temperature, exchange couplings and magnons", "method": {"name": "r²SCAN+U (U = 1 eV on V) fit to collinear orders' energies, with a classical Monte Carlo", "program": "The DFT code and UppASD 6.0.2", "known_error": "On oxides and fluorides with a U it was mostly too low, and came within a quarter of the measured ordering temperature for 7 of 9 in our first test but only 1 of 11 in a second, where it gave 0.1 to 2 times the measured one, and it was far too high for a ferromagnetic iodide."}, "notes": ["These values belong to the calculated collinear order, which may well not be the real one, and another order would have others.", "The couplings are from the energies of collinear orders, with the relaxed crystal held. 20 runs were made, in cells of up to 36 atoms. The k-meshes have 24 to 48 points.", "The model leaves out anisotropy, which can hold a collinear order against a small gain.", "The Curie–Weiss temperature is much rougher than an ordering temperature, and can have the wrong sign where couplings compete.", "A coupling's neighbours are the number of such pairs that an atom of its first site has, on average.", "With the same couplings, quantum spins S would have mean-field and Curie–Weiss temperatures (S + 1)/S times as large as these classical ones.", "With a U the couplings and magnons may still be too strong. Classical spins order too low, which can hide that in the temperature.", "The remaining notes are on the crystal's structure and ground state.", "In our tests on five chlorides and bromides, the gap in r²SCAN with a U was up to 1.5 eV too narrow. We have tested no fluoride, whose gap may be several eV too narrow.", "r²SCAN+U can choose the wrong magnetic order, or give one to a crystal that really has none.", "A U can give moments to a compound with one d electron that really has none, as it does the metal SrVO₃, and VO₂, whose ions really pair.", "With a U, an order of the d orbitals can distort a crystal far more than it really does."], "caution": "Some of these results are doubtful; see the notes after them.", "values": {"curie_temperature_K": null, "mean_field_temperature_K": null, "curie_weiss_temperature_K": 0.22, "model_keeps_the_order": false, "magnon_bandwidth_meV": null, "mean_spins_with_what_they_induce_μB": {"V": 1.0}, "chief_couplings": [{"pair": "V–V", "distance_Å": 4.62, "neighbours": 2, "J_meV": -0.02}, {"pair": "V–V", "distance_Å": 5.59, "neighbours": 2, "J_meV": -0.01}, {"pair": "V–V", "distance_Å": 5.68, "neighbours": 4, "J_meV": 0.03}, {"pair": "V–V", "distance_Å": 7.25, "neighbours": 4, "J_meV": 0.0}, {"pair": "V–V", "distance_Å": 7.32, "neighbours": 4, "J_meV": 0.0}]}, "structure": {"cell": {"a": 9.886, "b": 5.588, "c": 4.616, "beta": 90.01}, "sites": [["K", "4i", 0.3317, 0, 0.7026], ["V", "2a", 0, 0, 0], ["F", "4i", 0.1586, 0, 0.2207], ["F", "8j", 0.077, 0.2328, 0.7718]], "relaxed_in": "r²SCAN+U (U = 1 eV on V)", "starting_structure": "a calculated one, made by putting other elements into a structure from the Materials Project or the Crystallography Open Database and relaxing it with the learned potential PET-OMat"}, "ground_state": {"method": "r²SCAN+U", "program": "dft", "energy_above_hull_meV_per_atom": 0, "magnetic_order": "ferromagnetic", "kind_of_order_is_decided_in_this_method": false}, "notes_on_the_results": {"notes": ["They are fitted to E = −Σ J e·e over pairs of unit vectors, so a positive J favours parallel spins. There are 7 couplings, out to 9.2 Å, which take in those of longer bonds. Of the couplings, 2 are too small to tell from none, and taken as none. The fit misses the energies by 0.00 meV per spin, where those energies span 0.15 meV per spin.", "All of one atom's couplings add up to: V +0.06 meV.", "Cooled in UppASD, the model ends in another collinear order, 0.04 meV per spin below this order. That gain is 55.1% of the cooled state's energy. In that state the V–V pairs at 4.62 Å that are parallel in this order have a mean cosine of −1.00, and the V–V pairs at 7.25 Å that are parallel in this order have a mean cosine of −1.00.", "In a classical Monte Carlo (UppASD) the cooled state orders at 0.31 K, against 0.49 K in mean field. Since that state isn't the collinear order that was calculated, neither of its temperatures is given as a value.", "The remaining notes are on the crystal's structure and ground state.", "The crystal's relaxation began in space group P-3m1 with 9 atoms in the primitive cell, and didn't keep that symmetry.", "The magnetic order is undecided, since the lowest states are too close to rank with confidence."]}, "run_times": {"this_property": ["r²SCAN+U single point, 6 runs (18 atoms, spin-polarised): from 16 s (45 k-points) to 24 s (40 k-points) on 4 vCPUs (Intel Xeon), summing to 2.0 min.", "r²SCAN+U single point, 14 runs (spin-polarised): from 6 s (18 atoms, 40 k-points) to 18 s (36 atoms, 24 k-points) on 16 vCPUs, summing to 2.6 min.", "UppASD, classical Heisenberg Monte Carlo temperature scan with the model's ground state (1 spin and 8 couplings per cell, supercells of some thousands of spins): 22 s on 16 vCPUs (AMD EPYC).", "Together these used 56 vCPU-minutes."]}}